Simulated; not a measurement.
{"material": "amorphous Zn₀.₈Ta₀.₂O₁.₃ on Si", "family": "amorphous insulators on silicon, germanium and other cubic channels", "design": {"channel": "Si", "host": "Zn", "guest": "Ta", "share": 0.2, "nitrogen": 0}, "what": "one cell of amorphous Zn₀.₈Ta₀.₂O₁.₃", "formula": "Ta10Zn40O65", "method": "Quenched from the melt with the learned potential PET-MAD, which also gave the vibrations, and relaxed with its cell in r²SCAN (our DFT code). The gap with vibrations is from one snapshot, so its difference from the gap at rest is noisy. A gap is at Γ. It passes over one filled level for every 20 anions, and up to as many empty ones that are spread over fewer than ten atoms. The optical permittivity is from r²SCAN in VASP.", "check_against_measurements": {"summary": "This method failed its check, against internal photoemission from one group on 12 channels and photoemission from seven groups on silicon. Between channels, a change in the insulator's conduction edge over the channel's valence edge was 0.68 eV off (root mean square), where 0.5 was allowed and predicting no change gives 0.70. A change of insulator was 0.69 eV off for electrons, against 0.64, and 0.87 for holes, against 0.92. Without silica, both were about twice as far off as predicting no change. Against internal photoemission, the conduction edges of insulators other than silica lay 0.5 eV too low on silicon, on average, and 0.5 eV too high on germanium. Barriers for holes were 0.7 eV too high on average, and Al₂O₃'s and HfO₂'s on silicon 0.9 to 2.3 eV too high. Nine of the alloy channels weren't compared, SiGe among them. The channel's gap, which the barrier for electrons subtracts, is unchecked, as are the density, the permittivity and the bonds.", "properties": {}}, "caveats": ["By our own rule, a cell is partly crystallised if its cations' strongest Bragg peak is over half a perfect crystal's. Glassy ones have 0.15 to 0.4 of it, and some lie between.", "The hybrid's gaps of these glasses can miss those of real films by about 2 eV either way. Silica's is 9.9 eV against a measured 8.9 (Afanas'ev and Stesmans, 2000)."], "quench_ps": 14.1, "partly_crystallised": false, "density_g_cm3": 5.996, "optical_permittivity_zz": 3.858, "gap_ev": {"r2scan": 2.447, "hse06": 3.675, "dielectric_dependent_pbe0": 4.503, "dielectric_dependent_pbe0_with_vibrations": 4.263}, "cations": {"Ta": {"anions_around": 5.6, "median_bond_angstrom": 1.967}, "Zn": {"anions_around": 4.05, "median_bond_angstrom": 1.985}}, "largest_force_left_ev_angstrom": 0.02, "structure_from_learned_potential": {"lattice_angstrom": [[11.531, 0.0, 0.0], [0.0, 11.531, 0.0], [0.0, 0.0, 11.531]], "sites_fractional": [["O", 0.7578, 0.3414, 0.4487], ["Zn", 0.8708, 0.4723, 0.4334], ["Zn", 0.4094, 0.4861, 0.6465], ["O", 0.5449, 0.1009, 0.4745], ["Zn", 0.2693, 0.2026, 0.1938], ["O", 0.8837, 0.9524, 0.6364], ["Zn", 0.609, 0.4119, 0.4936], ["Zn", 0.2319, 0.0879, 0.4244], ["O", 0.075, 0.8742, 0.366], ["O", 0.9502, 0.9671, 0.1515], ["O", 0.372, 0.1794, 0.3391], ["O", 0.8873, 0.7121, 0.689], ["O", 0.6048, 0.2494, 0.2558], ["O", 0.9023, 0.7315, 0.2026], ["O", 0.1532, 0.0303, 0.7957], ["Zn", 0.112, 0.9551, 0.2116], ["Zn", 0.9463, 0.0549, 0.0089], ["O", 0.4988, 0.4953, 0.2053], ["O", 0.6761, 0.0106, 0.2895], ["Zn", 0.8259, 0.8193, 0.561], ["Zn", 0.9525, 0.8156, 0.0561], ["Ta", 0.6767, 0.716, 0.931], ["Zn", 0.6413, 0.4511, 0.7809], ["Zn", 0.2013, 0.6749, 0.6921], ["Zn", 0.2052, 0.7104, 0.1652], ["O", 0.2457, 0.5109, 0.6728], ["Ta", 0.6291, 0.5913, 0.2359], ["Zn", 0.9139, 0.0782, 0.5454], ["Zn", 0.423, 0.318, 0.8802], ["Zn", 0.309, 0.3155, 0.4409], ["O", 0.3551, 0.6844, 0.4123], ["O", 0.5697, 0.5767, 0.4083], ["O", 0.1297, 0.6999, 0.5441], ["O", 0.9341, 0.1185, 0.3866], ["O", 0.2432, 0.4534, 0.366], ["Ta", 0.1714, 0.897, 0.9186], ["O", 0.4702, 0.0094, 0.1978], ["O", 0.5788, 0.3146, 0.9812], ["O", 0.107, 0.2939, 0.1591], ["Zn", 0.2907, 0.437, 0.0683], ["O", 0.7312, 0.2926, 0.7719], ["Ta", 0.699, 0.2251, 0.9121], ["O", 0.6161, 0.7532, 0.2698], ["O", 0.9403, 0.2084, 0.6428], ["Ta", 0.5316, 0.1157, 0.3168], ["O", 0.1302, 0.7799, 0.0242], ["O", 0.8391, 0.8657, 0.3947], ["O", 0.7573, 0.4977, 0.2662], ["Zn", 0.2007, 0.5899, 0.4476], ["Zn", 0.3988, 0.5131, 0.3443], ["Ta", 0.971, 0.3343, 0.0472], ["Ta", 0.0283, 0.2322, 0.306], ["O", 0.5895, 0.0988, 0.8731], ["O", 0.1829, 0.0137, 0.0443], ["O", 0.488, 0.4093, 0.7652], ["Zn", 0.0374, 0.162, 0.7717], ["O", 0.3626, 0.2973, 0.1068], ["Zn", 0.8506, 0.0033, 0.2847], ["Zn", 0.7367, 0.6313, 0.6589], ["O", 0.098, 0.6482, 0.3083], ["O", 0.2792, 0.43, 0.9036], ["Zn", 0.2462, 0.9586, 0.6766], ["Zn", 0.7647, 0.3115, 0.2839], ["O", 0.9939, 0.9123, 0.9077], ["O", 0.5071, 0.8652, 0.4543], ["Zn", 0.3454, 0.9407, 0.1104], ["Ta", 0.1564, 0.4423, 0.8015], ["O", 0.1404, 0.2987, 0.7286], ["O", 0.8647, 0.6958, 0.9761], ["O", 0.6732, 0.6167, 0.0781], ["O", 0.5257, 0.7109, 0.8824], ["O", 0.4406, 0.4056, 0.4946], ["Zn", 0.6864, 0.9691, 0.9117], ["O", 0.6678, 0.7439, 0.5518], ["Ta", 0.506, 0.7061, 0.4974], ["O", 0.0339, 0.4145, 0.9182], ["Zn", 0.1977, 0.1556, 0.9434], ["O", 0.6629, 0.855, 0.0347], ["O", 0.8969, 0.6406, 0.4511], ["Zn", 0.8557, 0.5925, 0.113], ["O", 0.1536, 0.2358, 0.4579], ["O", 0.896, 0.2417, 0.1987], ["O", 0.3503, 0.9091, 0.9445], ["Zn", 0.8939, 0.8713, 0.7795], ["O", 0.2341, 0.8074, 0.7826], ["Zn", 0.9948, 0.6099, 0.6027], ["O", 0.0688, 0.5889, 0.7805], ["O", 0.3428, 0.1787, 0.8854], ["Zn", 0.4163, 0.8007, 0.8023], ["O", 0.9563, 0.4463, 0.5899], ["Zn", 0.2447, 0.8272, 0.4023], ["O", 0.4439, 0.667, 0.6395], ["O", 0.8174, 0.3185, 0.9975], ["O", 0.1543, 0.1093, 0.2732], ["O", 0.2266, 0.5545, 0.1448], ["O", 0.6994, 0.4761, 0.621], ["Zn", 0.4607, 0.987, 0.5598], ["Zn", 0.4315, 0.0466, 0.8542], ["Zn", 0.5208, 0.3374, 0.1353], ["Zn", 0.1081, 0.4849, 0.245], ["O", 0.2582, 0.8555, 0.2266], ["Ta", 0.9694, 0.7477, 0.3478], ["O", 0.4194, 0.9495, 0.7146], ["O", 0.7962, 0.0926, 0.9516], ["Zn", 0.67, 0.8646, 0.3939], ["O", 0.2804, 0.9611, 0.5125], ["O", 0.0327, 0.1887, 0.9508], ["Zn", 0.9181, 0.6209, 0.8406], ["Zn", 0.6008, 0.8985, 0.1747], ["Zn", 0.0608, 0.3172, 0.5724], ["O", 0.0034, 0.3829, 0.3591], ["O", 0.7338, 0.8339, 0.8243], ["Zn", 0.8187, 0.3401, 0.627], ["O", 0.7322, 0.5837, 0.8332], ["O", 0.965, 0.4735, 0.1333]]}, "structure_after_r2scan": {"lattice_angstrom": [[11.375, -0.126, 0.186], [-0.126, 11.657, 0.108], [0.186, 0.108, 11.419]], "sites_fractional": [["O", 0.7702, 0.3508, 0.4343], ["Zn", 0.8974, 0.4569, 0.4544], ["Zn", 0.3975, 0.4038, 0.6479], ["O", 0.5217, 0.1051, 0.4485], ["Zn", 0.2954, 0.2325, 0.142], ["O", 0.8536, 0.9657, 0.6428], ["Zn", 0.6292, 0.4249, 0.489], ["Zn", 0.2527, 0.0911, 0.4007], ["O", 0.0401, 0.8527, 0.3773], ["O", 0.9241, 0.9457, 0.1612], ["O", 0.3722, 0.1933, 0.2913], ["O", 0.9082, 0.7037, 0.7164], ["O", 0.6168, 0.2526, 0.2379], ["O", 0.8037, 0.7177, 0.2384], ["O", 0.162, 0.0425, 0.7976], ["Zn", 0.0861, 0.9434, 0.224], ["Zn", 0.9525, 0.0318, 0.0095], ["O", 0.5192, 0.4989, 0.2403], ["O", 0.6697, 0.0158, 0.2716], ["Zn", 0.7644, 0.8493, 0.5817], ["Zn", 0.8407, 0.8169, 0.092], ["Ta", 0.6589, 0.7047, 0.929], ["Zn", 0.6319, 0.428, 0.7777], ["Zn", 0.2463, 0.6765, 0.6836], ["Zn", 0.1612, 0.7239, 0.1534], ["O", 0.2583, 0.4963, 0.6449], ["Ta", 0.6467, 0.6071, 0.2456], ["Zn", 0.9048, 0.0873, 0.5483], ["Zn", 0.4186, 0.3179, 0.9253], ["Zn", 0.3422, 0.3282, 0.3972], ["O", 0.3825, 0.662, 0.4201], ["O", 0.6148, 0.5955, 0.4226], ["O", 0.1609, 0.695, 0.5329], ["O", 0.9285, 0.1229, 0.3863], ["O", 0.2522, 0.4609, 0.3543], ["Ta", 0.1617, 0.8811, 0.9105], ["O", 0.4584, 0.0067, 0.1844], ["O", 0.5904, 0.3114, 0.9912], ["O", 0.1266, 0.2759, 0.1496], ["Zn", 0.2812, 0.4963, 0.0395], ["O", 0.7393, 0.282, 0.7811], ["Ta", 0.7064, 0.2168, 0.9256], ["O", 0.5728, 0.7595, 0.2616], ["O", 0.9545, 0.213, 0.6393], ["Ta", 0.5337, 0.1196, 0.2894], ["O", 0.132, 0.7409, 0.9865], ["O", 0.8098, 0.8651, 0.4094], ["O", 0.7698, 0.4944, 0.226], ["Zn", 0.2455, 0.5596, 0.4843], ["Zn", 0.3724, 0.5701, 0.2779], ["Ta", 0.9827, 0.3205, 0.0388], ["Ta", 0.0461, 0.2245, 0.3026], ["O", 0.5892, 0.0929, 0.8943], ["O", 0.149, 0.9866, 0.0477], ["O", 0.4794, 0.3645, 0.7778], ["Zn", 0.0506, 0.1673, 0.7675], ["O", 0.3774, 0.3715, 0.0878], ["Zn", 0.84, 0.0154, 0.2936], ["Zn", 0.7634, 0.6184, 0.681], ["O", 0.0242, 0.6535, 0.246], ["O", 0.2603, 0.4379, 0.8922], ["Zn", 0.2485, 0.9742, 0.6713], ["Zn", 0.7767, 0.3251, 0.2691], ["O", 0.9922, 0.9036, 0.8956], ["O", 0.5248, 0.8615, 0.4791], ["Zn", 0.3161, 0.9442, 0.1186], ["Ta", 0.1461, 0.4384, 0.7818], ["O", 0.1682, 0.2907, 0.7141], ["O", 0.8648, 0.6808, 0.9956], ["O", 0.6348, 0.6294, 0.0791], ["O", 0.5066, 0.7355, 0.8981], ["O", 0.4627, 0.382, 0.497], ["Zn", 0.6944, 0.9655, 0.9031], ["O", 0.662, 0.7251, 0.6012], ["Ta", 0.5136, 0.7043, 0.516], ["O", 0.0152, 0.3959, 0.8828], ["Zn", 0.1916, 0.1295, 0.9488], ["O", 0.6838, 0.8555, 0.0389], ["O", 0.9059, 0.6267, 0.4695], ["Zn", 0.893, 0.5759, 0.1274], ["O", 0.1716, 0.2366, 0.4368], ["O", 0.9127, 0.2447, 0.1947], ["O", 0.3351, 0.914, 0.9484], ["Zn", 0.8938, 0.8644, 0.7699], ["O", 0.2288, 0.823, 0.7639], ["Zn", 0.0167, 0.6248, 0.6121], ["O", 0.1052, 0.6014, 0.7771], ["O", 0.3459, 0.1679, 0.9779], ["Zn", 0.4195, 0.8204, 0.7914], ["O", 0.9978, 0.448, 0.6109], ["Zn", 0.2088, 0.8227, 0.4208], ["O", 0.4207, 0.6989, 0.6557], ["O", 0.8231, 0.3125, 0.0088], ["O", 0.1433, 0.0897, 0.2745], ["O", 0.2549, 0.5911, 0.1612], ["O", 0.7258, 0.4642, 0.6314], ["Zn", 0.4586, 0.9939, 0.5563], ["Zn", 0.4277, 0.051, 0.879], ["Zn", 0.5392, 0.3722, 0.1386], ["Zn", 0.1153, 0.4913, 0.2511], ["O", 0.233, 0.8482, 0.2389], ["Ta", 0.9238, 0.7398, 0.3543], ["O", 0.4216, 0.9769, 0.7194], ["O", 0.8045, 0.0857, 0.9572], ["Zn", 0.6509, 0.8682, 0.3598], ["O", 0.2776, 0.9645, 0.5037], ["O", 0.0332, 0.1812, 0.95], ["Zn", 0.983, 0.6644, 0.8766], ["Zn", 0.5677, 0.8881, 0.15], ["Zn", 0.089, 0.3136, 0.5594], ["O", 0.0189, 0.3797, 0.3562], ["O", 0.731, 0.8265, 0.8244], ["Zn", 0.8484, 0.347, 0.6578], ["O", 0.6883, 0.5742, 0.8393], ["O", 0.0177, 0.4658, 0.1052]]}, "run_times": ["r²SCAN and HSE06 on the channel's crystal in our DFT code (8 atoms): 26 s on 16 vCPUs (Intel Xeon).", "melt, quench and vibrations of the glass with PET-MAD, 6 runs (115 atoms): 2,824 to 3,117 s each on 4 vCPUs (AMD EPYC).", "r²SCAN relaxation of the glass in our DFT code, 6 runs (115 atoms): 147 to 1,244 s each on 16 vCPUs (AMD EPYC, Intel Xeon).", "levels of the glass in our DFT code, once with HSE06 and twice with dielectric-dependent PBE0, 6 runs (115 atoms): 307 to 850 s each on 16 vCPUs (AMD EPYC, Intel Xeon).", "melt and quench of the insulator on the channel with PET-MAD, 10 runs (242 atoms): 612 to 1,762 s each on 16 vCPUs (AMD EPYC, Intel Xeon).", "r²SCAN relaxation of the stack in our DFT code, 10 runs (242 atoms): 184 to 852 s each on 16 vCPUs (AMD EPYC, Intel Xeon)."]}